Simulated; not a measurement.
{"formula": "RaThBi2", "space_group": "R-3m", "property": "effective masses", "method": {"name": "r²SCAN+rVV10 without spin–orbit coupling or phonons, as the bare bands' conductivity masses, averaged over each edge's carriers at 300 K", "program": "The DFT code and BoltzTraP2 26.3.1", "known_error": "We have no test on the bands of thorium, whose masses depend strongly on the functional."}, "notes": ["A carrier's mass is the harmonic mean over directions.", "The distance to the next band is the least at one k-point, among the states within 0.1 eV of the edge.", "Spin–orbit coupling splits a degenerate valence top, and can make the holes' density-of-states mass lighter.", "In reality an actinide's 5f bands are much changed by spin–orbit coupling and by correlation, which are left out, so the figures for any edge that is made of them are only a rough guide.", "Coordinates of k are in the reciprocal axes of the conventional cell.", "The remaining notes are on the crystal's structure and ground state.", "Nearly all the compounds of Ra from which the hull is built are copies of like elements' compounds, so a missing competing phase is likelier than usual.", "Without spin–orbit coupling, the gap in r²SCAN+rVV10 of a compound of Pb, Bi or Po can be far wider than the real one, as it is in PbTe and Bi₂Te₃.", "With spin–orbit coupling a gap in r²SCAN+rVV10 is usually too narrow, so it needn't be nearer the real one than the gap without."], "caution": "Some of these results are doubtful; see the notes after them.", "structure": {"cell": {"a": 4.778, "c": 24.715}, "sites": [["Ra", "3a", 0, 0, 0], ["Th", "3b", 0, 0, 0.5], ["Bi", "6c", 0, 0, 0.2374]], "relaxed_in": "r²SCAN+rVV10", "starting_structure": "a guess, made by putting other elements into another crystal's structure, with its cell estimated from like compounds, by learned potentials and a fit to DFT's volumes"}, "values": {"electron_mass_mₑ": 0.26, "electron_masses_by_direction_mₑ": {"in the ab plane": 0.27, "along c": 0.25}, "electron_density_of_states_mass_mₑ": 0.76, "effective_density_of_conduction_states_at_300_K_per_cm3": 1.7e+19, "conduction_bottom_at": "zone-boundary point k = (0, 0.5, 1)", "distance_to_the_next_conduction_band_eV": 1.42, "hole_mass_mₑ": 0.41, "hole_masses_by_direction_mₑ": {"in the ab plane": 0.34, "along c": 0.74}, "hole_density_of_states_mass_mₑ": 0.71, "effective_density_of_valence_states_at_300_K_per_cm3": 1.5e+19, "valence_top_at": "Γ", "distance_to_the_next_valence_band_eV": 0.0}, "ground_state": {"method": "r²SCAN+rVV10", "program": "dft", "energy_above_hull_meV_per_atom": 0, "magnetic_order": "none"}, "notes_on_the_results": {"notes": ["Spin–orbit coupling, which is left out, takes much of HSE06's gap, so the real masses may be far from these, and even several times lighter.", "Two bands meet at the valence top, to within 5 meV.", "With spin–orbit coupling HSE06 leaves little or no gap, so the real crystal may be a semimetal without these band edges.", "The remaining notes are on the crystal's structure and ground state.", "Spin–orbit coupling takes the ground state's density of states at the Fermi level from 0.00 to 0.04 per eV per atom."]}, "run_times": {"this_property": ["r²SCAN+rVV10 single point with band energies, 2 runs (4 atoms, 196 k-points): 16 s (bands at 48 k-points) and 27 s (bands at 211 k-points) on 4 vCPUs (Intel Xeon).", "r²SCAN+rVV10 single point with band energies, 4 runs (4 atoms, 196 k-points): from 11 s (bands at 320 k-points) to 13 s (bands at 250 k-points) on 16 vCPUs (Intel Xeon), summing to 49 s.", "BoltzTraP2, band interpolation and Boltzmann transport (4 atoms, 4 bands, 725 irreducible k-points): 26 s on 4 vCPUs (AMD EPYC).", "Together these used 18 vCPU-minutes."]}}